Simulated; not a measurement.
{"formula": "Cs3TlNp3Se8", "space_group": "R-3m", "property": "relaxed structure and formation energy", "method": {"name": "r²SCAN+rVV10", "program": "dft", "known_error": "On compounds of Pa to Cm in our tests, with or without rVV10, it missed over 50 measured formation enthalpies by 0.07 to 0.08 eV per atom and 147 volumes by 2.2% on average."}, "notes": ["A learned potential took the relaxation's first steps, and DFT finished it. No distortion of lower symmetry was looked for, except any that an order of spins or orbitals brings, so the crystal may be unstable against one.", "The values with spin–orbit coupling rest on a further run, with no atom moved and the spins started along c. All the others leave it out. With Pa to Cm we haven't tested the coupling's effect on the formation energy against measurement, and it can differ much between functionals and between programs.", "The hull is built from a list of measured and predicted phases of these elements, in the same method. Most of those were relaxed by a learned potential and then loosely by DFT, which in a few left the potential's cell as it was.", "In our tests the cohesive energies of Th to Cm missed by up to 1 eV per atom.", "Without spin–orbit coupling, which lowers free atoms of Tl, Pb, Bi and Po, the cohesive energy is too high.", "A label such as Se1 counts that element's sites, in the structure's order.", "The formation energy is relative to bcc Cs, hcp Tl, α-Np and trigonal Se.", "Our list of phases has no other structure of this formula, so none was compared.", "A partly filled 5f shell has several states in r²SCAN, and a calculation can end in one that is up to 0.1 eV per atom above the lowest, with another gap and another ranking of the magnetic orders.", "The moments on neptunium are the spins alone, without the orbital moment, which opposes the spin and is usually as large or larger. The real moments on neptunium, and their order, may be quite different, or they may vanish.", "Neptunium has no stable isotope, so this crystal is radioactive.", "Its band edges weren't searched for again with spin–orbit coupling, so its gap with that may be too wide. Its two gaps alone don't show whether spin–orbit coupling has inverted the bands.", "r²SCAN+rVV10 can choose the wrong magnetic order, or give one to a crystal that really has none."], "values": {"formation_energy_eV_per_atom": -1.481, "energy_above_hull_meV_per_atom": 39, "cohesive_energy_eV_per_atom": 4.22, "band_gap_eV": 0.08, "gap_is_direct": false, "least_direct_gap_eV": 0.14, "density_g_per_cm3": 6.17, "volume_Å3_per_atom": 34.9, "magnetic_order": "antiferromagnetic", "kind_of_order_is_decided_in_this_method": true, "net_moment_μB_per_formula_unit": 0.0, "formation_energy_with_spin_orbit_eV_per_atom": -1.457, "band_gap_with_spin_orbit_eV": 0.14, "dimensions_of_bonding": 3, "is_polar": false, "nearest_neighbours_Å": {"Np–Se": 2.86, "Tl–Se": 3.02, "Cs–Se": 3.58}, "neighbours": {"Cs": "6 Se (2 at 3.58 and 4 at 3.63 Å)", "Tl": "6 Se at 3.02 Å [TlSe₆ octahedron, angles 84 to 96°]", "Np": "6 Se (4 at 2.86 and 2 at 2.91 Å) [NpSe₆ octahedron, angles 85 to 95°]", "Se1": "3 Np at 2.91 Å and 3 Cs at 3.58 Å", "Se2": "2 Np at 2.86 Å, 1 Tl at 3.02 Å and 2 Cs at 3.63 Å"}, "lowest_mixture_of_other_formulas": [{"formula": "CsNpSe2", "space_group": "P6_3/mmc", "share_of_atoms": 0.4, "formation_energy_eV_per_atom": -1.803, "structure_is_from": "Alexandria"}, {"formula": "CsNp2Se5", "space_group": "Cmcm", "share_of_atoms": 0.267, "formation_energy_eV_per_atom": -1.565, "structure_is_by_analogy": true}, {"formula": "CsTlNpSe3", "space_group": "P2_1/m", "share_of_atoms": 0.2, "formation_energy_eV_per_atom": -1.349, "structure_is_from": "Alexandria"}, {"formula": "CsTlSe2", "space_group": "C2/c", "share_of_atoms": 0.133, "formation_energy_eV_per_atom": -0.842, "structure_is_from": "OQMD"}], "energy_above_that_mixture_meV_per_atom": 39}, "structure": {"cell": {"a": 8.53, "c": 24.926}, "sites": [["Cs", "9d", 0.5, 0, 0.5], ["Tl", "3a", 0, 0, 0], ["Np", "9e", 0.5, 0, 0], ["Se", "6c", 0, 0, 0.2708], ["Se", "18h", 0.1578, 0.8422, 0.6045]], "relaxed_in": "r²SCAN+rVV10", "before_relaxation": {"source": "a calculated one from the Alexandria database", "space_group": "R-3m", "cell": {"a": 8.668, "c": 24.802}, "sites": [["Cs", "9d", 0.5, 0, 0.5], ["Tl", "3a", 0, 0, 0], ["Np", "9e", 0.5, 0, 0], ["Se", "6c", 0, 0, 0.272], ["Se", "18h", 0.1484, 0.8516, 0.6053]]}}, "notes_on_the_results": {"notes": ["Through its 6 Se, Tl shares edges with 6 Np. Through its 6 Se, Np shares edges with 2 Tl and 4 Np. That count leaves out Cs.", "In its magnetic order, a distortion strains the crystal by up to 0.7% and shifts atoms by up to 0.04 Å, which is averaged out in the structure that is given. Before that averaging, 1/3 of Np has 6 Se (4 at 2.83, 1 at 2.88 and 1 at 2.89 Å) and 2/3 has 6 Se (2 at 2.86, 2 at 2.88 and 2 at 2.93 Å).", "Its gap is called direct or indirect in the zone of the magnetic cell, which is twice as large as the crystal's primitive cell and folds its bands. r²SCAN puts the filled 5f levels of neptunium too high and the empty ones too low, so the real gap may be much wider than r²SCAN's."]}, "run_times": {"relaxation_and_ground_state": ["The learned potential PET-OMat, first guess at the structure, which DFT may not use (15 atoms): 12 s on 4 vCPUs (Intel Xeon).", "r²SCAN+rVV10 single point (15 atoms, 25 k-points, spin-polarised): 5.5 min on 4 vCPUs (Intel Xeon).", "r²SCAN+rVV10 single point, 9 runs (spin-polarised): from 34 s (15 atoms, 108 k-points, light settings) to 20 min (30 atoms, 54 k-points, light settings) on 16 vCPUs (Intel Xeon), summing to 75 min.", "r²SCAN+rVV10 relaxation, 3 runs (spin-polarised): from 4.2 min (15 atoms, 108 k-points, 5 steps) to 26 min (30 atoms, 48 k-points, 6 steps) on 16 vCPUs (Intel Xeon), summing to 39 min.", "r²SCAN+rVV10 single point with band energies, 5 runs (30 atoms, spin-polarised): from 5.3 min (12 k-points, bands at 17 k-points) to 44 min (100 k-points, bands at 75 k-points) on 16 vCPUs (Intel Xeon), summing to 2.0 h.", "r²SCAN+rVV10+SOC single point with band energies (30 atoms, 12 k-points, bands at 17 k-points): 53 min on 16 vCPUs (Intel Xeon).", "Together these used 77 vCPU-hours."]}}